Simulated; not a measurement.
{"material": "WB on AlGaSb₂(001)", "family": "metallic compounds on III–V and II–VI semiconductors", "design": {"semiconductor": "AlGaSb2", "face": "(001)", "contact": "WB"}, "name": "WB on AlGaSb₂(001)", "semiconductor": "AlGaSb2", "semiconductor_face": "(001)", "contact": "WB", "contact_structure": "relaxed from COD 9008954", "contact_space_group": "I4_1/amd", "spin": "none, so any magnetic order is left out", "terminating_element": null, "segregated_element": null, "method": "Periodic cells of alternating semiconductor and contact, each with two interfaces and its own orientation of the contact, which takes the strain. The learned potential PET-MAD chose each cell's endings and arrangement. Our DFT code then relaxed all but the semiconductor's middle in r²SCAN (PAW, 480 eV). A barrier joins r²SCAN's Fermi level to the bulk's HSE06 band edges through the electrostatic potential in that middle, with spin–orbit coupling in the valence edge. It and the interface energy are means of the cell's two interfaces. The interface energy is against the bulk semiconductor and the strained contact, whose strain energy is the learned potential's, at the chemical potentials given, which are in the middle of any range that is left free, and against the pure element for any added atoms. That with no reservoir has each cell at the potentials that favour it least, of those that the two crystals allow with the difference between the two mixed elements held as given. A relaxation has settled once its forces are under 0.12 eV/Å and the next step promises under 0.03 eV, or once they are under 0.35 eV/Å and two steps have gained under 0.03 eV.", "check_against_measurements": {"summary": "This method failed its comparison with measurements on such contacts. Against 47 published barriers of cleanly laid contacts on III–V crystals, nearly all pure metals and two on an antimony-covered face, it was 0.30 eV off (root mean square), and 0.19 eV too low on average. The difference between two contacts on one crystal was 0.22 eV off, which is worse than the 0.17 eV of predicting none, though the difference between two semiconductors under one metal did beat that. These compounds, the ordered alloys and interface energies are unchecked. So these values are this method's, and aren't known to be a real contact's.", "properties": {}}, "notes": ["with one cell, the barrier is that of the arrangement found, and another search could give a different one", "every interface is clean and at 0 K; the search lets the outer 3 to 4 Å of each crystal mix, which for a reactive metal can take up most or all of the contact, as that may be only 11 Å thick", "the search is short and can miss the lowest arrangement, and the barriers have no image lowering or band bending", "the k-mesh is shifted to leave out the zone's centre, so states at a band's very edge aren't sampled; a negative barrier means that the Fermi level lies in the band, and its size is rough", "VASP supplied the band edges' small steps from the k-mesh to the true extrema, and the spin–orbit shift", "the two mixed elements' chemical potentials differ as the energies of formation of AlSb and GaSb do, or as nearly as the contact allows", "AlGaSb₂ is an ordered crystal, which stands for the alloy with equal parts", "a parent compound's calculated gap is 0.2 to 0.4 eV too narrow, so this crystal's is probably narrower than the real alloy's"], "caution": "Some of these results are doubtful; see the notes after them.", "electron_barrier_eV": 0.32, "hole_barrier_eV": 0.53, "hse06_band_gap_eV": 0.85, "interface_energy_J_per_m2": 1.38, "interface_energy_with_no_reservoir_J_per_m2": 1.63, "values_are": "means over the cells", "cells_without_a_result": 0, "barrier_standard_error_eV": 0.14, "barrier_standard_error_is": "from the 0.14 eV by which such a contact's cells usually scatter", "chemical_potentials_against_the_elements_eV": {"Al": -0.3, "Ga": -0.23, "Sb": -0.23, "W": -0.38, "B": -0.38}, "cells": [{"contact_face": "(001)", "contact_strains_percent": [-1.5, -1.5], "area_angstrom2": 38.0, "formula": "Al12B32Ga10Sb17W32", "electron_barrier_eV": 0.32, "hole_barrier_eV": 0.53, "interface_energy_J_per_m2": 1.38, "rough_electron_barriers_at_the_semiconductors_upper_and_lower_faces_from_the_field_in_its_middle_eV": [0.42, 0.22], "k_mesh": [4, 4, 1], "largest_force_eV_per_angstrom": 0.094, "relaxation_settled": true, "thickest_mixed_layer_angstrom": 0.0, "contact_atoms": 64, "contact_atoms_over_3.6_angstrom_from_the_semiconductors": 48, "structure_from_the_learned_potential": {"lattice_angstrom": [[4.358, 4.358, 0.0], [-4.358, 4.358, 0.0], [1.073, 1.107, 45.291]], "species": ["W", "W", "W", "W", "B", "B", "B", "B", "B", "B", "B", "B", "W", "W", "W", "W", "Al", "Al", "Al", "Sb", "Ga", "Sb", "Sb", "Ga", "Ga", "Sb", "Sb", "Al", "Al", "Sb", "Sb", "Ga", "Ga", "Sb", "Sb", "Al", "Al", "Sb", "Sb", "Ga", "Ga", "Sb", "Sb", "Al", "Al", "Sb", "Sb", "Ga", "Ga", "Sb", "Sb", "Ga", "Al", "Al", "Al", "W", "W", "W", "W", "B", "B", "B", "B", "B", "B", "B", "B", "W", "W", "W", "W", "W", "W", "W", "W", "B", "B", "B", "B", "B", "B", "B", "B", "W", "W", "W", "W", "W", "W", "W", "W", "B", "B", "B", "B", "B", "B", "B", "B", "W", "W", "W", "W"], "cartesian_positions_angstrom": [[1.09, 3.269, -16.11], [-1.086, 1.097, -16.105], [-1.085, 5.448, -16.096], [-3.262, 3.27, -16.093], [-1.087, 7.631, -15.38], [1.094, 5.448, -15.371], [-3.265, 5.447, -15.364], [-1.087, 3.271, -15.36], [2.183, 4.36, -14.38], [0.005, 6.538, -14.348], [0.003, 2.179, -14.346], [-2.175, 4.354, -14.323], [2.182, 2.192, -13.635], [4.348, 4.36, -13.626], [0.02, 4.355, -13.625], [2.187, 6.526, -13.612], [-0.029, 6.542, -11.942], [0.039, 2.184, -11.941], [-2.176, 4.436, -11.929], [2.182, 4.372, -11.597], [-2.193, 3.037, -9.897], [0.218, 2.158, -9.223], [-0.243, 6.514, -9.221], [-0.031, -0.002, -7.7], [0.032, 4.356, -7.7], [2.179, 4.358, -6.152], [-2.179, 4.358, -6.152], [2.179, 2.179, -4.608], [2.179, 6.537, -4.608], [0.0, 6.537, -3.064], [0.0, 2.179, -3.064], [0.0, 0.0, -1.532], [0.0, 4.358, -1.532], [2.179, 4.358, 0.0], [-2.179, 4.358, 0.0], [2.179, 2.179, 1.544], [2.179, 6.537, 1.544], [0.0, 6.537, 3.088], [0.0, 2.179, 3.088], [0.0, 0.0, 4.62], [0.0, 4.358, 4.62], [2.179, 4.358, 6.152], [-2.179, 4.358, 6.152], [2.172, 2.179, 7.689], [2.176, 6.537, 7.688], [-0.005, 6.526, 9.23], [-0.006, 2.164, 9.238], [-0.001, 4.348, 10.771], [-0.011, 8.696, 10.778], [2.169, 4.362, 12.308], [-2.18, 4.392, 12.31], [-1.191, 3.254, 14.566], [1.143, 5.476, 14.598], [-3.218, 5.482, 14.599], [3.184, 3.265, 14.601], [-3.292, 3.286, 16.333], [-1.096, 1.117, 16.334], [1.054, 3.284, 16.335], [-1.097, 5.464, 16.334], [3.248, 3.287, 17.037], [1.077, 1.106, 17.039], [1.077, 5.465, 17.039], [-1.109, 3.286, 17.073], [2.163, 2.197, 18.064], [-0.016, 0.017, 18.07], [-2.195, 2.197, 18.074], [-0.016, 4.375, 18.079], [2.164, 4.375, 18.8], [-0.016, 6.554, 18.807], [-2.198, 4.378, 18.809], [-0.014, 2.193, 18.816], [-0.014, 4.377, 20.613], [2.165, 2.198, 20.612], [-2.195, 2.197, 20.612], [-0.016, 0.017, 20.613], [-2.195, 4.376, 21.335], [-0.016, 2.197, 21.336], [-0.016, 6.555, 21.336], [2.163, 4.376, 21.335], [-1.104, 3.286, 22.373], [1.075, 1.107, 22.373], [1.075, 5.465, 22.374], [3.254, 3.286, 22.374], [-1.103, 5.465, 23.09], [1.076, 3.286, 23.09], [-3.282, 3.285, 23.09], [-1.104, 1.106, 23.09], [1.075, 1.107, 24.904], [-1.104, 3.286, 24.904], [3.254, 3.286, 24.905], [1.075, 5.465, 24.905], [-3.283, 3.286, 25.62], [-1.104, 1.106, 25.621], [-1.104, 5.464, 25.62], [1.075, 3.285, 25.621], [-2.193, 4.375, 26.657], [-0.014, 2.197, 26.656], [-0.014, 6.555, 26.657], [2.165, 4.375, 26.656], [-0.012, 0.016, 27.382], [-2.193, 2.197, 27.381], [2.166, 2.194, 27.382], [-0.016, 4.376, 27.381]]}, "structure_relaxed_in_r2scan": {"lattice_angstrom": [[4.358, 4.358, 0.0], [-4.358, 4.358, 0.0], [1.075, 1.082, 45.181]], "species": ["W", "W", "W", "W", "B", "B", "B", "B", "B", "B", "B", "B", "W", "W", "W", "W", "Al", "Al", "Al", "Sb", "Ga", "Sb", "Sb", "Ga", "Ga", "Sb", "Sb", "Al", "Al", "Sb", "Sb", "Ga", "Ga", "Sb", "Sb", "Al", "Al", "Sb", "Sb", "Ga", "Ga", "Sb", "Sb", "Al", "Al", "Sb", "Sb", "Ga", "Ga", "Sb", "Sb", "Ga", "Al", "Al", "Al", "W", "W", "W", "W", "B", "B", "B", "B", "B", "B", "B", "B", "W", "W", "W", "W", "W", "W", "W", "W", "B", "B", "B", "B", "B", "B", "B", "B", "W", "W", "W", "W", "W", "W", "W", "W", "B", "B", "B", "B", "B", "B", "B", "B", "W", "W", "W", "W"], "cartesian_positions_angstrom": [[1.078, 3.293, -16.063], [-1.093, 1.122, -16.054], [-1.095, 5.465, -16.051], [-3.262, 3.297, -16.036], [-1.092, 7.655, -15.34], [1.088, 5.475, -15.318], [-3.269, 5.468, -15.304], [-1.099, 3.297, -15.287], [2.175, 4.386, -14.296], [-0.001, 6.562, -14.276], [-0.006, 2.204, -14.268], [-2.183, 4.38, -14.23], [2.18, 2.218, -13.601], [4.336, 4.382, -13.572], [0.012, 4.383, -13.575], [2.174, 6.552, -13.548], [-0.037, 6.566, -11.878], [0.037, 2.208, -11.887], [-2.19, 4.51, -11.84], [2.176, 4.378, -11.516], [-2.201, 3.042, -9.869], [0.215, 2.125, -9.209], [-0.26, 6.482, -9.203], [-0.026, -0.037, -7.697], [0.028, 4.32, -7.698], [2.179, 4.358, -6.152], [-2.179, 4.358, -6.152], [2.179, 2.179, -4.608], [2.179, 6.537, -4.608], [0.0, 6.537, -3.064], [0.0, 2.179, -3.064], [0.0, 0.0, -1.532], [0.0, 4.358, -1.532], [2.179, 4.358, 0.0], [-2.179, 4.358, 0.0], [2.179, 2.179, 1.544], [2.179, 6.537, 1.544], [0.0, 6.537, 3.088], [0.0, 2.179, 3.088], [0.0, 0.0, 4.62], [0.0, 4.358, 4.62], [2.179, 4.358, 6.152], [-2.179, 4.358, 6.152], [2.172, 2.179, 7.692], [2.177, 6.536, 7.691], [-0.005, 6.53, 9.235], [-0.006, 2.167, 9.243], [-0.001, 4.351, 10.768], [-0.002, 8.699, 10.78], [2.166, 4.364, 12.357], [-2.176, 4.411, 12.367], [-1.153, 3.21, 14.556], [1.129, 5.5, 14.599], [-3.232, 5.499, 14.614], [3.196, 3.247, 14.605], [-3.293, 3.287, 16.325], [-1.099, 1.112, 16.328], [1.057, 3.29, 16.329], [-1.095, 5.458, 16.328], [3.249, 3.287, 17.013], [1.074, 1.107, 17.017], [1.074, 5.468, 17.021], [-1.109, 3.288, 17.043], [2.163, 2.197, 18.056], [-0.018, 0.016, 18.068], [-2.197, 2.198, 18.067], [-0.018, 4.378, 18.088], [2.164, 4.376, 18.793], [-0.02, 6.557, 18.807], [-2.2, 4.378, 18.797], [-0.015, 2.195, 18.81], [-0.016, 4.374, 20.579], [2.16, 2.2, 20.572], [-2.197, 2.199, 20.576], [-0.017, 0.017, 20.58], [-2.196, 4.377, 21.307], [-0.018, 2.197, 21.315], [-0.018, 6.555, 21.309], [2.161, 4.377, 21.307], [-1.108, 3.288, 22.351], [1.073, 1.107, 22.352], [1.073, 5.464, 22.35], [3.249, 3.288, 22.35], [-1.11, 5.466, 23.064], [1.075, 3.287, 23.065], [-3.283, 3.288, 23.065], [-1.112, 1.106, 23.063], [1.075, 1.107, 24.872], [-1.11, 3.288, 24.872], [3.25, 3.287, 24.872], [1.073, 5.466, 24.873], [-3.285, 3.288, 25.587], [-1.108, 1.108, 25.587], [-1.109, 5.466, 25.589], [1.074, 3.287, 25.586], [-2.198, 4.376, 26.63], [-0.019, 2.196, 26.623], [-0.018, 6.556, 26.63], [2.164, 4.377, 26.624], [-0.015, 0.019, 27.36], [-2.196, 2.2, 27.361], [2.161, 2.196, 27.367], [-0.019, 4.377, 27.362]]}}], "notes_on_the_results": {"notes": ["the search could add or remove atoms at the chemical potentials given, as if from a reservoir, and the interface energy includes what that gained; had the two crystals been their only source, with pure elements left over or the alloy's proportions shifted, the same cells would give 1.63 J/m², or less if those elements reacted in turn", "along (001) this ordered alloy is a stack of pure planes, and the search tried only three of each face's four endings, so which parent compound's layer meets the contact, and a surplus of up to a plane, may come from that limit or from only a slight preference"]}, "run_times": ["structure search with the learned potential PET-MAD (103 atoms): 458 s on 16 vCPUs (AMD EPYC).", "r²SCAN relaxation in our DFT code (103 atoms): 112 s on 16 vCPUs (AMD EPYC).", "r²SCAN single point in our DFT code (103 atoms): 462 s on 16 vCPUs (Intel Xeon)."]}